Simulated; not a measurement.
{"formula": "Pu(BH4)2", "space_group": "R-3m", "property": "optical response and colour of a metal", "method": {"name": "r²SCAN", "program": "dft", "known_error": "In our tests on 21 metals, its reflectance near 633 nm missed the measured one by 4 percentage points in the median, but by 19 to 28 in copper, TiN and AuAl₂, and in an earlier test by 38 in VN."}, "notes": ["The spectrum is that of independent particles, without local fields or spin–orbit coupling. The free electrons' damping isn't calculated, but taken as 0.1 eV. The transitions between bands are smeared by 0.1 eV, and their lifetimes, which would smooth peaks and dips, are left out.", "A reflectance is a flat surface's at normal incidence, and the colour is that of its mirror reflection in daylight. They and ε are means over polarisations. The film is free-standing and has that mean ε, and the sunlight is AM1.5G. The sphere is far smaller than the wavelength, and a value for a range is a mean over photon energy.", "These are the figures of the magnetic order that is given, and can change much with that order. The plasma energy and colour can be far off if the moments are false. Correlation, which makes the electrons of a narrow f band heavier, is left out, so the real plasma energies are probably lower. r²SCAN misplaces the f levels of Pu, so the transitions from or to them are unreliable.", "The remaining notes are on the crystal's structure and ground state.", "A partly filled 5f shell has several states in r²SCAN, and a calculation can end in one that is up to 0.1 eV per atom above the lowest, with another gap and another ranking of the magnetic orders. In our tests, r²SCAN's volumes for metals with moments on plutonium ran from 6% too small to 10% too large.", "The ground state's moments on plutonium are the spins alone, without the orbital moments that spin–orbit coupling brings. The real moments on plutonium, and their order, may be quite different, and in many such metals they vanish.", "DFT can miss strong correlation in the 5f bands of plutonium, so the real states at the Fermi level may be quite different.", "r²SCAN can give a metal moments that are too large, or that the real one lacks, and can choose the wrong order."], "caution": "Some of these results are doubtful; see the notes after them.", "values": {"unscreened_plasma_energy_of_free_electrons_eV": null, "polarisation_of_plasmon_and_onset": "none, as they are those of the mean ε", "lowest_plasmon_eV": null, "interband_onset_eV": null, "reflectance_percent": {"450 nm": 9, "550 nm": 9, "633 nm": 11, "650 nm": 11}, "permittivity_at_633_nm": {"ε1": 2.5, "ε2": 1.6}, "interband_ε2": {"0.5 eV": 7.6, "0.75 eV": 5.8, "1 eV": 6.9, "1.25 eV": 5.0, "1.5 eV": 3.9, "2 eV": 1.7, "3 eV": 0.8, "5 eV": 0.66}, "colour_CIELAB": {"L*": 37, "a*": 7, "b*": 3, "C*": 7}, "sunlight_absorbed_by_an_opaque_piece_percent": 82, "daylight_through_a_10_nm_film_percent": 86, "width_of_hyperbolic_range_eV": 0.0, "absorption_of_a_small_sphere_in_water_um2_per_um3": {"400 to 700 nm": 7.7, "700 to 1350 nm": 11}, "mean_interband_ε2_from_800_to_2500_nm": 5.9}, "structure": {"cell": {"a": 4.56, "c": 15.386}, "sites": [["Pu", "3a", 0, 0, 0], ["B", "6c", 0, 0, 0.2344], ["H", "6c", 0, 0, 0.1562], ["H", "18h", 0.1481, 0.8519, 0.2597]], "relaxed_in": "r²SCAN", "starting_structure": "a calculated one from the Alexandria database"}, "ground_state": {"method": "r²SCAN", "program": "dft", "energy_above_hull_meV_per_atom": 48, "magnetic_order": "ferromagnetic", "kind_of_order_is_decided_in_this_method": false}, "notes_on_the_results": {"notes": ["In this method it is a semimetal, whose few free carriers depend on how the Fermi level is smeared. Their plasma energy comes out under 0.1 eV, which is too rough to count as a value, and the plasmon gets none either.", "Up to 8 eV, the mean ε₂ of the transitions between bands has local peaks of 8.3 at 0.6 eV and 1.4 at 3.6 eV. It is already over 1 at 0.3 eV, the lowest energy that is looked at, so no onset is given. But it falls under 1 higher up. Counting only energies below 5 eV, it stays there longest from 3.94 eV, and that stretch ends at 5.83 eV.", "Between 0.5 and 5 eV, a small sphere of it in water absorbs with its most prominent peak at 1.68 eV, where its cross-section for each volume is 18 μm² per μm³ and ε is 0.14 + 3.6i for the polarisation that absorbs most. The sphere's plasmon needs ε₁ near −3.5 and a small ε₂.", "The remaining notes are on the crystal's structure and ground state.", "The magnetic order is undecided, since the lowest states are too close to rank with confidence.", "The gap depends on the order: in r²SCAN and on the same k-points, another state, with opposed spins and no net moment, has a gap of 0.31 eV.", "The ground state's bands, in r²SCAN, touch or overlap only slightly, and that functional can close a real gap.", "Spin–orbit coupling takes the ground state's density of states at the Fermi level from 0.02 to 0.12 per eV per atom."]}, "run_times": {"this_property": ["r²SCAN single point with independent-particle optics (11 atoms, 1,350 k-points, 46 empty bands, k·p interpolation between the k-points, spin-polarised): 88 s on 16 vCPUs (Intel Xeon)."]}}